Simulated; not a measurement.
{"formula": "PtSb", "space_group": "P2_1/m", "property": "plasma frequency and Fermi velocity", "method": {"name": "r²SCAN", "program": "The DFT code and BoltzTraP2 26.3.1", "known_error": "In our tests on 28 metals, its plasma frequencies missed the measured ones by 13% in the median and were mostly too high, most of all in the magnets Fe and FeSn, at 1.7 and 2.6 times the measured."}, "notes": ["BoltzTraP2 interpolated the bands from 1853 irreducible k-points. The sums over the Fermi surface are at 300 K, without spin–orbit coupling. The plasma frequency is Drude's, unscreened. All electrons are taken to have one mean free path λ, which isn't calculated. Correlations that make electrons heavier are left out."], "structure": {"cell": {"a": 4.088, "b": 3.759, "c": 5.367, "beta": 103.93}, "sites": [["Pt", "2e", 0.1854, 0.25, 0.1872], ["Sb", "2e", 0.3189, 0.25, 0.7123]], "relaxed_in": "r²SCAN", "starting_structure": "a calculated one from the Alexandria database"}, "values": {"plasma_frequency_eV": 7.1, "rms_fermi_velocity_1e5_m_per_s": 9.39, "resistivity_times_mean_free_path_1e-16_ohm_m2": 9.92, "lowest_plasma_frequency_eV": 6.16, "highest_plasma_frequency_eV": 8.1, "resistivity_times_mean_free_path_along_best_axis_1e-16_ohm_m2": 7.83, "resistivity_times_mean_free_path_along_worst_axis_1e-16_ohm_m2": 12.4}, "ground_state": {"method": "r²SCAN", "program": "dft", "energy_above_hull_meV_per_atom": 82, "magnetic_order": "none"}, "notes_on_the_results": {"notes": ["The plasma frequency is 8.10 eV at 5° from [10−1], 6.92 along b and 6.16 at 11° from [101], with a root mean square of 7.10. On their own k-mesh, these sums have 0.44 states per eV and atom at the Fermi level.", "The resistivity times λ is 7.83 × 10⁻¹⁶ Ω m² along [10−1], 10.6 along b and 12.4 at 15° from [101], with a harmonic mean of 9.92.", "The remaining notes are on the crystal's structure and ground state.", "Another structure of this formula, a measured one (COD 1538731) in space group P6_3/mmc, lies 70 meV per atom below the crystal."]}, "run_times": {"this_property": ["r²SCAN single point with band energies, 3 runs (4 atoms, 560 k-points): from 16 s (bands at 256 k-points) to 34 s (bands at 320 k-points) on 4 vCPUs (Intel Xeon), summing to 75 s.", "r²SCAN single point with band energies, 2 runs (4 atoms, 560 k-points): 5 s (bands at 700 k-points) and 10 s (bands at 1,853 k-points) on 16 vCPUs (AMD EPYC).", "BoltzTraP2, band interpolation and Boltzmann transport, 3 runs (4 atoms, 5 bands): from 10 s (256 irreducible k-points) to 22 s (1,853 irreducible k-points) on 4 vCPUs (Intel Xeon), summing to 43 s.", "Together these used 12 vCPU-minutes."]}}